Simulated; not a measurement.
{"formula": "YHf2Co9", "space_group": "R-3m", "property": "magnetic ground state among collinear orders", "method": {"name": "r²SCAN", "program": "dft", "known_error": "On metals of V to Ni other than oxides and halides in our tests, it told rightly whether a magnet has a net moment or is an antiferromagnet in 82 of 96, made strong magnets' net moments 14% too large on average, and gave moments to 13 of 22 that have no magnetic order. Its competing phases and elements may have used any of our builds. Put on one zero, their energies agreed within 0.13 meV per atom in nine of ten, but about one magnetic run in fifty ended in another state."}, "notes": ["The moments are spins alone, and a site's is that within a sphere whose radius is about 0.4 of its atom's shortest bond.", "A label such as Co1 counts that element's sites, in the structure's order.", "The values with spin–orbit coupling rest on a further run, with no atom moved and the spins started along c. All the others leave it out.", "Moments that are too large can reverse the polarisation's sign, as they do in iron.", "r²SCAN puts the magnetic metals Cr, Fe and Co too low in energy beside many of their compounds, so one that has been made can seem unstable, most of all where that element is among its competing phases.", "In our tests r²SCAN made most magnetic metals' net moments too large, a few by over half. A weak moment can be several times too large, and even a large one may not be real."], "caution": "Some of these results are doubtful; see the notes after them.", "structure": {"cell": {"a": 4.883, "c": 23.645}, "sites": [["Y", "3a", 0, 0, 0], ["Hf", "6c", 0, 0, 0.1417], ["Co", "3b", 0, 0, 0.5], ["Co", "6c", 0, 0, 0.3308], ["Co", "18h", 0.1672, 0.8328, 0.2487]], "relaxed_in": "r²SCAN", "starting_structure": "a calculated one from the Alexandria database"}, "values": {"magnetic_order": "ferromagnetic", "kind_of_order_is_decided_in_this_method": true, "net_moment_μB_per_formula_unit": 11.59, "magnetisation_T": 0.83, "site_moments_μB": {"Y": -0.21, "Hf": -0.35, "Co1": 1.58, "Co2": 1.78, "Co3": 1.56}, "spin_polarisation_at_fermi_level_percent": -57, "with_spin_orbit": {"sizes_of_spin_moments_μB": {"Y": 0.21, "Hf": 0.35, "Co": {"from": 1.55, "to": 1.78}}, "net_spin_moment_μB_per_formula_unit": 11.55}, "without_it_on_the_same_k_points": {"sizes_of_spin_moments_μB": {"Y": 0.22, "Hf": 0.35, "Co": {"from": 1.56, "to": 1.78}}, "net_spin_moment_μB_per_formula_unit": 11.54}, "list_of_orders": [{"order": "parallel spins", "energy_meV_per_magnetic_atom": 0}, {"order": "spins opposed in none of the Co1–Co3 pairs at 2.40 Å and all of the Co2–Co3 pairs at 2.49 Å", "energy_meV_per_magnetic_atom": 63}, {"order": "spins opposed in half of the Co1–Co3 pairs at 2.40 Å and all of the Co2–Co3 pairs at 2.49 Å", "energy_meV_per_magnetic_atom": 95}, {"order": "spins opposed in all of the Co1–Co3 pairs at 2.40 Å and all of the Co2–Co3 pairs at 2.49 Å (1.1 to 1.6 μB on Co)", "energy_meV_per_magnetic_atom": 165}]}, "ground_state": {"method": "r²SCAN", "program": "dft", "energy_above_hull_meV_per_atom": 30}, "notes_on_the_results": {"notes": ["By their coarse meshes of k-points, the list's energies can be several meV off.", "The polarisation is averaged over about 0.1 eV, and is negative since it favours the minority spin.", "The opposed moments on Hf are too small to count in the order's name, and over 0.5 μB they would make it ferrimagnetic.", "This is the lowest state found from 14 collinear starts. The list's distances and energies, per Co, are from rougher runs with fewer k-points, on the structure relaxed from parallel spins. With the two compared states relaxed and with the full k-points, the best other state lies 58 meV per Co higher. The list leaves out further states, from +95 up."]}}